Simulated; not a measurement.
{"formula": "ZnTa2O6", "space_group": "P4_2/mnm", "property": "core-level shift in X-ray photoemission", "of": {"line": "Ta 4f", "reference": "tantalum, in space group 229"}, "method": {"name": "r²SCAN without spin–orbit coupling, with a core electron taken out of one atom in a supercell of 72 atoms, and the valence electrons relaxed (ΔSCF). Our own script subtracts the reference crystal's result", "program": "VASP 6.6.1, with our DFT code and pydefect 0.10.1 for a charged supercell's images", "known_error": "In our tests on 16 lines of oxides with a gap, 11 shifts were 0.4 to 1.5 eV above the measured ones, by 1.1 on average, and the others, which were Ti's and those of the narrow-gap Bi₂O₂Se, were up to 0.8 below them."}, "notes": ["The hole leaves the supercell charged. The screening part includes a correction of +0.43 eV for its periodic images, with the electrons' permittivity of 5.0 to 5.3 that our DFT code gives in r²SCAN.", "Counted from the valence band's top, as the known error's measurements of such crystals are too, a shift tells as much of that top as of the atom's charge. Counted from the Fermi level, as most spectra are, the line would lie higher by up to that top's real distance from the conduction band. The top is r²SCAN's, whose error differs between kinds of state, so a small shift between two crystals with unlike tops may be the functional's.", "A positive shift is a higher binding energy than the reference's. The initial-state part is from the level's depth in the ground state, and the screening part is positive where the hole is screened less well than in the reference. Satellites, vibrations and surfaces are left out.", "The level's depth is from the crystal's own cell, and the screening part from two runs of the supercell with the same settings, with the hole and without. There the hole's atom is a species of its own, and the others may have softer PAW files.", "The reference was calculated at its measured structure.", "The remaining notes are on the crystal's structure and ground state.", "In a wide-gap oxide of Ti, V, Nb, Ta, Mo or W, the gap in r²SCAN is typically 0 to 15% below the measured edge of absorption, by our tests."], "structure": {"cell": {"a": 4.739, "c": 9.189}, "sites": [["Zn", "2a", 0, 0, 0], ["Ta", "4e", 0, 0, 0.332], ["O", "4f", 0.3109, 0.3109, 0], ["O", "8j", 0.2957, 0.2957, 0.323]], "relaxed_in": "r²SCAN", "starting_structure": "a calculated one from the Materials Cloud three-dimensional crystals database, as copied in the data set Massive Atomic Diversity"}, "values": {"binding_energy_from_the_valence_band_top_eV": 23.85, "binding_energy_shift_eV": 2.25, "initial_state_part_eV": 0.54, "screening_part_eV": 1.71, "counted_from": "the valence band's top", "reference_counted_from": "the Fermi level"}, "ground_state": {"method": "r²SCAN", "program": "our DFT code", "energy_above_hull_meV_per_atom": 7, "magnetic_order": "none"}, "notes_on_the_results": {"notes": ["The remaining notes are on the crystal's structure and ground state.", "The crystal lies 7 meV per atom above another structure of this formula, a measured one (COD 2002311) in space group Pbcn."]}, "run_times": {"this_property": ["Our DFT code, r²SCAN DFPT permittivity and Born charges with their ground state (18 atoms, 75 k-points, 144-point k-mesh for the field's response in a reduced basis): 33 s on 16 vCPUs (AMD EPYC).", "pydefect, image-charge correction: 2 s on 4 vCPUs (Intel Xeon).", "Its runs, timed or not, include those on its reference."]}}